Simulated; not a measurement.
{"material": "amorphous Si₅₆Al₂₆Zr₁₈ oxynitride with 48% N", "family": "silicate glasses and oxynitrides", "design": {"base": "Si", "second": "Zr", "second_percent": 18, "third": "Al", "third_percent": 26, "fourth": null, "fourth_percent": 0, "nitrogen": 48}, "nominal_atomic_percent": {"Al": 10.37, "N": 28.86, "O": 31.27, "Si": 22.33, "Zr": 7.18}, "method": "The learned potential PET-MAD-S 1.6 cooled 6 melts of about 100 atoms (starting temperature 3500 to 4200 K) at 78 to 92 K/ps, with its pressure corrected to DFT's, to 45% of their starting temperature, and then to 300 K in a few ps. r²SCAN+rVV10 then relaxed each glass's atoms and volume at 0 K. Springs kept the hot anions from pairing. So fast a quench leaves more disorder than a real glass has, and the composition may really crystallise or unmix. VASP then calculated the cells in r²SCAN+rVV10 at one k-point, without spin. A cell counts as relaxed if no force is over 0.15 eV/Å. A learned potential proposes how the ions follow a strain or a field, and directions in which it slides are pinned. That can leave one cell's modulus a fifth too high. The moduli are Voigt's averages, an upper bound. Neighbours are counted within 1.32 times the cation's usual distance to its three nearest anions, and their means are over the cations. The mean bond length averages each kind of bond's median. The formation energy is from the elements' crystals and molecules, whose runs had their own cutoff and k-meshes, with no correction. The electrons' responses are plain r²SCAN's. The spectrum is of independent electrons on a finer mesh, with the empty bands raised by HSE06's shift. Tauc's line is fitted where α is 30,000 to 200,000 per cm, and no gap is given where it ends well below the cells' lowest transitions. The index is at 633 nm, from ε∞ in a finite field, with that spectrum's dispersion.", "check_against_measurements": {"summary": "Against measurements on dense films and bulk glasses of oxides and oxynitrides, this method's mean error, and its root-mean-square error in a change, were: density 1% low and 5% (45 cases); Young's modulus 18% low and 21% (29 cases); index 1% high and 3% (34 cases); dielectric constant κ 3% low and 37% (76 cases); Tauc gap 13% low and 23% (31 cases, and 1 with no value). Over amorphous materials of all sorts, they were 1% high and 2% for 50 bond lengths, and 1% high and 13% for 53 coordination numbers. No formation energy or thermal conductivity was compared.", "properties": {"density": {"bar": "met", "least_change_taken_as_resolved": "12%"}, "Young's modulus": {"bar": "missed, with an error in a change of 21% (23% among films), against a bar of 11% and 64% for predicting no change", "least_change_taken_as_resolved": "26%"}, "refractive index": {"bar": "missed, with an error in a change of 4.1% among films, against a bar of 3.5% and 19% for predicting no change", "least_change_taken_as_resolved": "7%"}, "dielectric constant κ": {"bar": "missed, with an error in a change of 37% (45% among films), against a bar of 15% and 90% for predicting no change", "least_change_taken_as_resolved": "45%"}, "Tauc gap": {"bar": "missed, with an error in a change of 23%, against a bar of 9% and 39% for predicting no change", "least_change_taken_as_resolved": "26%"}, "mean bond length": {"bar": "missed, with an error in a change of 2.7% among films, against a bar of 2% and 22% for predicting no change", "least_change_taken_as_resolved": "4%"}, "mean coordination number": {"bar": "missed, with an error in a change of 13% (15% among films), against a bar of 10% and 69% for predicting no change", "least_change_taken_as_resolved": "17%"}}}, "density_g_per_cm3": {"mean": 3.435, "standard_error": 0.029, "cells": 6}, "youngs_modulus_gpa": {"mean": 160.765, "standard_error": 3.408, "cells": 5}, "refractive_index": {"mean": 1.957, "standard_error": 0.013, "cells": 4}, "static_dielectric_constant": {"mean": 10.478, "standard_error": 0.4, "cells": 4}, "tauc_gap_ev": {"mean": 3.775, "standard_error": 0.147, "cells": 4}, "mean_coordination": {"mean": 4.458, "standard_error": 0.019, "cells": 6}, "mean_bond_length_angstrom": {"mean": 1.854, "standard_error": 0.004, "cells": 6}, "formation_energy_ev_per_atom": {"mean": -2.161, "standard_error": 0.004, "cells": 6}, "reuss_lower_bound_on_youngs_modulus_gpa": 152.114, "neighbours": {"Al": {"N": {"number": 1.903, "median_distance_angstrom": 1.893}, "O": {"number": 2.419, "median_distance_angstrom": 1.799}}, "N": {"Al": {"number": 0.686, "median_distance_angstrom": 1.893}, "Si": {"number": 1.919, "median_distance_angstrom": 1.727}, "Zr": {"number": 0.738, "median_distance_angstrom": 2.184}}, "O": {"Al": {"number": 0.802, "median_distance_angstrom": 1.799}, "Si": {"number": 1.08, "median_distance_angstrom": 1.646}, "Zr": {"number": 0.717, "median_distance_angstrom": 2.194}}, "Si": {"N": {"number": 2.481, "median_distance_angstrom": 1.727}, "O": {"number": 1.519, "median_distance_angstrom": 1.646}}, "Zr": {"N": {"number": 2.953, "median_distance_angstrom": 2.184}, "O": {"number": 3.116, "median_distance_angstrom": 2.194}}}, "spectrum": {"note": "Near and below the gap it includes the defect states that so fast a quench leaves.", "photon_energy_ev": [2.8, 3.3, 3.8, 4.3, 4.8, 5.3, 5.8, 6.3, 6.8], "epsilon_2": [0.0, 0.009, 0.024, 0.174, 0.496, 1.048, 1.5, 1.827, 2.122]}, "notes_on_the_results": {"remarks": ["Cell 5 gave no elastic constants. They came out unstable, which this method's noise can cause.", "HSE06's highest filled and lowest empty levels at Γ, which may be a defect's, lie 3.62, 4.04, 3.78, 3.28 eV apart in the cells. It puts the six levels on each side of the gap 0.98 eV further apart, on average, than r²SCAN does.", "Tauc's line is fitted to the cells' mean r²SCAN spectrum of independent electrons, raised by that much, where α is 30,000 to 200,000 cm⁻¹. α first reaches 10,000 cm⁻¹ at 4.20 eV and 100,000 cm⁻¹ at 5.15 eV.", "The cells' own indices are 1.959, 1.940, 1.937, 1.993, and those cells' mean density is 3.444 g/cm³."]}, "run_times": ["melt and quench on the learned potential PET-MAD-S 1.6 (with VASP's single points, to correct its pressure), 6 runs (98 to 103 atoms): 5,332 to 8,030 s each on 4 vCPUs (AMD EPYC).", "r²SCAN+rVV10 relaxation in VASP, 6 runs (98 to 103 atoms): 193 to 439 s each on 16 vCPUs (Intel Xeon).", "r²SCAN response to a field in VASP, 4 runs (98 to 103 atoms): 731 to 1,106 s each on 16 vCPUs (AMD EPYC, Intel Xeon).", "r²SCAN+rVV10 force constants in VASP, 4 runs (98 to 103 atoms): 301 to 651 s each on 16 vCPUs (AMD EPYC).", "r²SCAN+rVV10 elastic constants in VASP, 5 runs (98 to 103 atoms): 411 to 846 s each on 16 vCPUs (Intel Xeon).", "HSE06 levels in VASP, 4 runs (98 to 103 atoms): 87 to 151 s each on 16 vCPUs (AMD EPYC, Intel Xeon).", "r²SCAN optical spectrum in VASP, 4 runs (98 to 103 atoms): 357 to 809 s each on 16 vCPUs (AMD EPYC, Intel Xeon).", "r²SCAN+rVV10 elastic constants in VASP, with no result: 752 s on 16 vCPUs (Intel Xeon)."]}